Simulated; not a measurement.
{"formula": "Cd4Te3S", "space_group": "Pmn2_1", "property": "band gap under pressure", "method": {"name": "r²SCAN+rVV10, from cells of slightly less and more volume with the shape and atoms relaxed, at 0 K", "program": "dft", "known_error": "In our tests of r²SCAN on nine mostly stiff crystals without moments, the gap's dE/d ln V was on average 1.0 eV from the measured one and its dE/dP 7 meV per GPa, though a soft crystal's error per GPa can be many times that."}, "notes": ["The slopes leave out spin–orbit coupling, which can change them.", "The remaining notes are on the crystal's structure and ground state.", "The gap in r²SCAN+rVV10 is typically 20 to 30% too narrow, by our tests.", "With spin–orbit coupling a gap in r²SCAN+rVV10 is usually too narrow, so it needn't be nearer the real one than the gap without."], "caution": "The crystal's structure or ground state is in some doubt; see the notes after the results.", "values": {"gap_slope_with_pressure_meV_per_GPa": 62.0, "gap_slope_with_log_volume_eV": -2.9, "least_direct_gap_slope_with_log_volume_eV": -2.9, "hydrostatic_bulk_modulus_GPa": 46.7}, "structure": {"cell": {"a": 8.967, "b": 7.758, "c": 7.35}, "sites": [["Cd", "2a", 0, 0.1373, 0], ["Cd", "2a", 0, 0.8262, 0.4629], ["Cd", "4b", 0.2339, 0.6756, 0.0019], ["Te", "2a", 0, 0.1593, 0.6167], ["Te", "4b", 0.248, 0.3298, 0.1184], ["S", "2a", 0, 0.8284, 0.1166]], "relaxed_in": "r²SCAN+rVV10", "starting_structure": "a calculated one from the Alexandria database"}, "ground_state": {"method": "r²SCAN+rVV10", "program": "dft", "energy_above_hull_meV_per_atom": 14, "band_gap_eV": 1.22, "band_gap_with_spin_orbit_eV": 1.03, "magnetic_order": "none"}, "notes_on_the_results": {"notes": ["With 2% less and more volume (steps of 0.02 in ln V), and the shape and atoms relaxed, the pressure changes by +0.98 and −0.89 GPa, which is a bulk modulus of 46.7 GPa. Each 1% of volume changes a by 0.35%, b by 0.35% and c by 0.30%.", "The r²SCAN+rVV10 gap changes by +58 meV when squeezed and by −58 meV when stretched, so dE/d ln V is −2.90 eV and dE/dP is 62.0 meV per GPa.", "The gap stays direct, so the least direct gap has nearly the same slope.", "The remaining notes are on the crystal's structure and ground state.", "The ground state's band edges weren't searched for again with spin–orbit coupling, so its gap with that may be too wide."]}, "run_times": {"this_property": ["r²SCAN+rVV10 relaxation in a fixed cell, 6 runs (16 atoms, 96 k-points): from 23 s (1 step) to 47 s (4 steps) on 16 vCPUs (AMD EPYC), summing to 3.6 min.", "r²SCAN+rVV10 single point with band energies, 3 runs (16 atoms, bands at 33 k-points): from 14 s (3×3×3 k-mesh) to 19 s (24 k-points) on 16 vCPUs (AMD EPYC), summing to 51 s.", "Together these used 72 vCPU-minutes."]}}